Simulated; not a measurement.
{"formula": "Ca2RhAu3Ge4", "space_group": "P-4m2", "property": "Bader charges", "method": {"name": "r²SCAN, with Bader's analysis of the density", "program": "our DFT code", "known_error": "In our tests on over 100 crystals, our DFT code's and VASP's mean charges of an element differed by 0.01 e in the median, and by about 0.3 e at most, in perchlorates, where our DFT code's match a calculation with all the electrons."}, "notes": ["Sites are numbered by element in the order of the structure's list, and are given only where an element's atoms differ by 0.05 e or more.", "A Bader charge is not an oxidation state: in a salt it's usually smaller, and in an alloy it also counts how the atoms share the space.", "Our own script averages the atoms' charges, and gives any maximum of the density on a bond between two like atoms of a non-metal or metalloid to those atoms.", "Electrons between the atoms, as in an electride, count as an atom's unless the density has a maximum there.", "The values leave out spin–orbit coupling."], "structure": {"cell": {"a": 4.258, "c": 10.912}, "sites": [["Ca", "2g", 0, 0.5, 0.2415], ["Rh", "1a", 0, 0, 0], ["Au", "1b", 0.5, 0.5, 0], ["Au", "2g", 0, 0.5, 0.6459], ["Ge", "1c", 0.5, 0.5, 0.5], ["Ge", "1d", 0, 0, 0.5], ["Ge", "2g", 0, 0.5, 0.8744]], "relaxed_in": "r²SCAN", "starting_structure": "a calculated one from the Alexandria database"}, "values": {"mean_charges_e": {"Ca": 1.46, "Rh": -0.55, "Au": -0.95, "Ge": 0.12}, "charges_of_unlike_sites_e": {"Au1": -0.78, "Au2": -1.03}, "mean_basin_volumes_Å3": {"Ca": 14.1, "Rh": 20.6, "Au": 25.2, "Ge": 18.4}}, "ground_state": {"method": "r²SCAN", "program": "our DFT code", "energy_above_hull_meV_per_atom": 93, "magnetic_order": "none"}, "run_times": {"this_property": ["Our DFT code, r²SCAN single point with Bader charges (10 atoms, 432 k-points): 53 s on 4 vCPUs (Intel Xeon)."]}}